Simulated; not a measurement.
{"formula": "SrMn(CO3)2", "space_group": "R-3", "property": "magnetocrystalline anisotropy and orbital moments", "method": {"name": "r²SCAN with spin–orbit coupling, in the projected form, by second variation", "program": "dft", "known_error": "On insulators with first-row d³ or high-spin d⁵ ions in our tests, it missed the measured anisotropy by up to 0.35 meV per magnetic atom. On eight of those in the DFT code, second variation missed by up to 0.13 meV, which was half of that crystal's measured value, and gave the wrong sign for one with a tiny anisotropy. r²SCAN has no unique form for spins that can tilt. On 60 random magnets with small cells, in the DFT code but with older PAW data and coarser k-meshes, the spin–orbit part in its multicollinear form, which we trust less, differed from the projected form's by a median of 21%, and had the other sign for 6. In the projected form, second variation came within 10% of self-consistent runs for 56 of the 58 of those that had both."}, "notes": ["These values belong to the calculated collinear order, which may well not be the real one, and another order would have others.", "Spin–orbit coupling is added to the collinear state by second variation. In r²SCAN the spin moments within atomic spheres are Mn ±4.26 μB. This calculation leaves out the U, so its moments and gap differ from the ground state's. Without spin–orbit coupling, and on a rough k-mesh, the gap is about 3.5 eV.", "The anisotropy is for 0 K, and includes the dipolar energy.", "The remaining notes are on the crystal's structure and ground state.", "In our tests on oxides of divalent Mn or Ni, the gap in r²SCAN with a U was mostly too narrow, by up to 1.8 eV.", "r²SCAN+U can choose the wrong magnetic order, or give one to a crystal that really has none."], "caution": "Some of these results are doubtful; see the notes after them.", "structure": {"cell": {"a": 4.991, "c": 16.884}, "sites": [["Sr", "3a", 0, 0, 0], ["Mn", "3b", 0, 0, 0.5], ["C", "6c", 0, 0, 0.2423], ["O", "18f", 0.0448, 0.2771, 0.2436]], "relaxed_in": "r²SCAN+U (U = 1.7 eV on Mn)", "starting_structure": "a calculated one from the Alexandria database"}, "values": {"anisotropy_constant_MJ_per_m3": 0.0073, "anisotropy_energy_meV_per_magnetic_atom": 0.0055, "easy_axis": "[−0.59 −0.45 1]", "hard_axis": "[1 0.49 0.04]", "direction_is_clear_of_the_known_error": false}, "ground_state": {"method": "r²SCAN+U", "program": "dft", "energy_above_hull_meV_per_atom": 19, "magnetic_order": "antiferromagnetic"}, "notes_on_the_results": {"notes": ["In the calculated order, spins are opposed in 2/3 of the Mn–Mn pairs at 4.99 Å and in 1/3 at 6.32 Å. The real crystal's pattern can be another.", "The easiest direction comes out as [−0.59 −0.45 1]. Spins along [0 1 0.01] cost 0.0055 meV per magnetic atom more, and along [1 0.49 0.04], the hardest, 0.0649. The barrier between the first two is K = 0.0073 MJ/m³. K is less than semilocal functionals usually miss by in an insulator, so which direction is easier isn't settled. The order has less symmetry than the crystal, and this is for the domain whose spins are reversed by the shortest step along [110] and kept by that along b.", "In meV per magnetic atom, the energy along [0 1 0.01] less that along [−0.59 −0.45 1] is made of +0.0114 from spin–orbit coupling in second variation and −0.0059 from the dipolar fields between the atoms (without a sample's shape). Half the change in each element's spin–orbit energy is Sr −0.0003, Mn +0.0091, C +0.0003, O +0.0024. That splits what two elements cause together equally between them, and would add up to the first part if second order were exact.", "Orbital moments projected on orthogonalised (Löwdin) atomic orbitals are all under 0.002 μB.", "The dipolar part is summed over the spin density of the run without spin–orbit coupling. It leaves out each atom's field on itself, taking an atom to be all the points that lie nearest to it. With touching spheres as the atoms, it would be −0.0082 meV per magnetic atom, in place of −0.0059.", "In its projected form, r²SCAN sees the spin density only along the direction that is being tested, so a tilt of the spins away from that direction has no exchange field.", "The finest k-mesh has 384 points, with a smearing of 0.05 eV. The directions are compared by their free energies at that smearing. The PAW data and the cutoff, of 594 eV, are the defaults of the DFT code."]}, "run_times": {"this_property": ["r²SCAN single point (20 atoms, 48 k-points, spin-polarised): 24 s on 4 vCPUs (Intel Xeon).", "NumPy and SciPy, dipolar sum over the spin density: 10 s on 4 vCPUs (Intel Xeon).", "r²SCAN single point with force-theorem magnetic anisotropy, continued from the converged state, 2 runs (20 atoms, 48 k-points, spin-polarised): 85 s and 6.3 min (384-point k-mesh for the non-self-consistent bands) on 4 vCPUs (Intel Xeon).", "Together these used 33 vCPU-minutes."]}}